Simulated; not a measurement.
{"property": "formation energy of a vacancy, by several methods", "host": "InGaZnO4", "host_structure": "ordered crystalline", "defect": "neutral vacancy of O, on that one of its 4 unlike sites whose bonds in r²SCAN's perfect crystal are about Zn 1.98, In 2.15, In 2.17, In 2.17 Å", "charge": 0, "unpaired_electrons": 0, "definition": "The energy to take one atom of O out of the crystal and into half a free O₂ molecule in its triplet, which each method calculates in a box of 11 Å at Γ, with no empirical correction. The vacancy was relaxed from one slightly shaken start, and no other form or spin was sought. The neutral state needn't be the stable one.", "in_every_method": "The structures are r²SCAN's, in fixed supercells on the host's r²SCAN lattice, and the other methods' values are at those. A method shares the doubts of those that it builds on. There is no zero-point, thermal or spin–orbit term, and the two functionals have no added dispersion term. The values are for supercells with no spin polarisation, and a state with opposite moments on two parts of the defect can be lower.", "check_against_measurements": "The measured energies are few and unsure, and were converted to these references. Those of O vacancies are in MgO, SrO, BaO, Cu₂O and ThO₂, where ThO₂'s is of an ionised vacancy, and the methods agree far better with each other than with MgO's, BaO's and ThO₂'s. Those of F centres are in CsCl, CsBr and CsI.", "methods": [{"method": "r²SCAN", "program": "dft", "how": "Plane-wave PAW DFT at 520 eV, in 252 sites. The structures were relaxed with one mean-value k-point, and the value is from single points with 2×2×2 k-points.", "known_error": "It missed 5 measured O vacancies by 0.98 eV on average (at worst 1.89 too low), and 3 F centres by 0.27.", "formation_energy_eV": 4.37}, {"method": "HSE06", "program": "dft", "how": "r²SCAN's value, plus the change from r²SCAN to HSE06 in self-consistent single points, in 84 sites at 520 eV with 2×2×2 k-points.", "known_error": "It missed 5 measured O vacancies by 1.25 eV on average (at worst 2.31 too low), and 3 F centres by 0.53.", "formation_energy_eV": 4.17}, {"method": "RPA+ on r²SCAN's orbitals", "program": "dft", "how": "r²SCAN's value, plus the change from r²SCAN to exact exchange with random-phase correlation and a local short-range correction, evaluated once on r²SCAN's orbitals. That is for the whole cell of 84 sites at 500 eV, without the cores' correlation, at the one k-point (½, ½, 0).", "known_error": "It missed 5 measured O vacancies by 0.90 eV on average (at worst 1.82 too low), and 3 F centres by 0.13.", "formation_energy_eV": 4.62, "each_run_with_its_scf": ["22.3 minutes on 32 vCPUs, with 22 GiB", "21.7 minutes on 32 vCPUs, with 23 GiB", "0.5 minutes on 32 vCPUs, with 3 GiB"]}, {"method": "RPA+ on HSE06's orbitals", "program": "dft", "how": "HSE06's value, plus the change from HSE06 to exact exchange with random-phase correlation and a local short-range correction, evaluated once on HSE06's orbitals. That is for the whole cell of 84 sites at 500 eV, without the cores' correlation, at the one k-point (½, ½, 0).", "known_error": "It missed 5 measured O vacancies by 0.86 eV on average (at worst 1.76 too low), and 3 F centres by 0.12.", "formation_energy_eV": 4.66, "each_run_with_its_scf": ["26.2 minutes on 32 vCPUs, with 33 GiB", "25.1 minutes on 32 vCPUs, with 35 GiB", "1.1 minutes on 32 vCPUs, with 3 GiB"]}, {"method": "CCSD(T) embedded in RPA+", "program": "dft", "how": "The value in RPA+ on HSE06's orbitals, plus the change when coupled cluster with singles, doubles and perturbative triples replaces it for 56 electrons on and around 2 O, 1 Zn and 3 In in the perfect crystal, and for the same region with its defect, in the same cell and at the same k-point. It keeps about 8 to 11 virtual natural orbitals for each occupied one, with an MP2 correction for more. The rest of the crystal stays in RPA+. The molecule is wholly in CCSD(T).", "known_error": "It missed 5 measured O vacancies by 0.84 eV on average (at worst 1.71 too low), and 3 F centres by 0.05. More virtual orbitals raised MgO's by 0.03 eV, but a Schottky pair's in NaCl by 0.27. No larger region was tried, and it could move a value by tenths of an eV.", "formation_energy_eV": 4.84, "each_run_with_its_scf_and_rpa": ["57.7 minutes on 32 vCPUs, with 36 GiB", "56.2 minutes on 32 vCPUs, with 35 GiB", "1.1 minutes on 32 vCPUs, with 3 GiB", "3.3 minutes on 32 vCPUs, with 8 GiB"]}], "warnings_in_those_runs": {"correlation_precision": "With these settings, the correlated method runs partly below double precision."}, "structures": {"about": "r²SCAN's places in the smaller cell, in Å, of the atoms near the change, in the perfect crystal and then with each defect. A star marks CCSD(T)'s region.", "unit_cell_ang": [[0.0, -3.296, 0.0], [-5.758, 0.0, 0.0], [2.003, 0.0, -8.598]], "supercell_ang": [[3.755, 0.0, 8.598], [-5.758, 9.887, 0.0], [-5.758, -9.887, 0.0]], "atoms": ["O* 0.00 0.00 0.00 → absent", "Zn* 0.04 0.00 -1.98 → 0.05 0.00 -1.51", "In* -1.90 0.00 1.01 → -1.87 0.00 0.97", "In* 0.98 1.65 1.01 → 0.97 1.64 0.95", "In* 0.98 -1.65 1.01 → 0.97 -1.64 0.95", "O* 1.95 0.00 2.02 → 1.91 0.00 1.97", "O -0.95 1.65 2.14 → -0.94 1.64 2.12", "O -0.95 -1.65 2.14 → -0.94 -1.64 2.12", "O -1.94 0.00 -2.26 → -1.86 0.00 -2.20", "O 1.06 1.65 -2.36 → 1.02 1.57 -2.30", "O 1.06 -1.65 -2.36 → 1.02 -1.57 -2.30", "O -2.85 1.65 -0.12 → -2.85 1.65 -0.12", "O -2.85 -1.65 -0.12 → -2.85 -1.66 -0.12", "O 0.00 -3.30 0.00 → -0.01 -3.31 -0.02", "O 0.00 3.30 0.00 → -0.01 3.31 -0.02"]}, "run_times": ["r²SCAN relaxation of the crystal, in the DFT code (14 atoms): 30 s on 16 vCPUs (AMD EPYC).", "r²SCAN relaxation, in the DFT code, 3 runs (2 to 251 atoms): 8 to 114 s each on 16 vCPUs (AMD EPYC).", "r²SCAN single point, in the DFT code, 5 runs (2 to 252 atoms): 11 to 232 s each on 16 vCPUs (AMD EPYC).", "HSE06 single point, in the DFT code, 3 runs (2 to 84 atoms): 15 to 102 s each on 16 vCPUs (AMD EPYC).", "RPA+ single point on r²SCAN's orbitals, in the DFT code, 2 runs (83 to 84 atoms): 1,305 to 1,338 s each on 32 vCPUs (AMD EPYC).", "RPA+ single point, in the DFT code, 2 runs (2 atoms): 34 to 67 s each on 32 vCPUs (Intel Xeon).", "RPA+ single point on HSE06's orbitals, in the DFT code, 2 runs (83 to 84 atoms): 1,511 to 1,577 s each on 32 vCPUs (AMD EPYC).", "CCSD(T) within RPA+ single point on HSE06's orbitals, in the DFT code, 2 runs (83 to 84 atoms): 3,374 to 3,462 s each on 32 vCPUs (AMD EPYC).", "CCSD(T) within RPA+ single point, in the DFT code (2 atoms): 201 s on 32 vCPUs (Intel Xeon)."]}